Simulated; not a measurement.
{"formula": "LiFe2F6", "space_group": "P4_2/mnm", "property": "infrared spectrum", "method": {"name": "r²SCAN+U (U = 2.5 eV on Fe), from the harmonic vibrations at Γ and the Born charges, with those charges from Berry phases, and with the electronic permittivity in HSE06", "program": "dft", "known_error": "In our tests of r²SCAN on 200 measured infrared and Raman lines of 41 crystals, half of the frequencies were within 1.6% and nine in ten within 7%, soft ones worst, but no intensity was compared with a measurement; none of those tests was on a magnet."}, "notes": ["In our tests HSE06's electronic permittivity was 5% below the measured one in MnO, and 7 to 25% below PBEsol+U's in four oxides.", "By symmetry, the optical modes are 4A1g + 2B1g + 4B2g + 6Eg, seen in Raman spectra alone; 4A2u + 8Eu, seen in infrared spectra alone; and A1u + 2A2g + 5B1u + B2u, seen in neither.", "Only a few kinds of bond are examined in naming a mode's motion, so it may also stretch others.", "The lines are at their harmonic, transverse frequencies, and a negative one is imaginary. Stability away from Γ wasn't calculated. Intensities are areas, averaged over directions and for a mole of the formula as it's written. A relative one has the largest as 100, and is null where symmetry forbids the line. Brackets give the direction of the field that is absorbed. Only the main shares of the kinetic energy are given.", "The remaining notes are on the crystal's structure and ground state.", "A measured crystal that otherwise matches it is reported with a distortion to a lower symmetry, which the calculated one lacks.", "A real form can lie above another if it is made at high pressure or temperature. DFT can also misrank two forms, as r²SCAN puts rutile above anatase, and hcp Co above bcc.", "In our tests on five chlorides and bromides, the gap in r²SCAN with a U was up to 1.5 eV too narrow. We have tested no fluoride, whose gap may be several eV too narrow.", "r²SCAN+U can choose the wrong magnetic order, or give one to a crystal that really has none."], "caution": "Some of these results are doubtful; see the notes after them.", "values": {"infrared_active_lines": 12, "strongest_line_cm-1": null, "as_calculated_for_the_unstable_structure": {"strongest_line_cm-1": null, "its_intensity_km_per_mol": null, "total_intensity_km_per_mol": 15896, "highest_polar_longitudinal_frequency_cm-1": 602, "lines": [{"frequency_cm-1": -478, "symmetry": "A2u (∥ c)", "relative_intensity": 100, "raman_active": false, "kinetic_energy": "F 100%", "motion": "stretches Fe–F"}, {"frequency_cm-1": 67, "symmetry": "B1g", "relative_intensity": null, "raman_active": true, "kinetic_energy": "F 100%"}, {"frequency_cm-1": 95, "symmetry": "Eg", "relative_intensity": null, "raman_active": true, "kinetic_energy": "Fe 67%, F 33%"}, {"frequency_cm-1": 104, "symmetry": "B1u", "relative_intensity": null, "raman_active": false, "kinetic_energy": "F 96%", "motion": "stretches Fe–F"}, {"frequency_cm-1": 136, "symmetry": "Eu (⊥ c)", "relative_intensity": 0, "raman_active": false, "kinetic_energy": "F 81%, Fe 16%"}, {"frequency_cm-1": 138, "symmetry": "A1u", "relative_intensity": null, "raman_active": false, "kinetic_energy": "F 100%"}, {"frequency_cm-1": 141, "symmetry": "A2g", "relative_intensity": null, "raman_active": false, "kinetic_energy": "F 100%"}, {"frequency_cm-1": 157, "symmetry": "B1u", "relative_intensity": null, "raman_active": false, "kinetic_energy": "Fe 68%, F 28%"}, {"frequency_cm-1": 166, "symmetry": "B2g", "relative_intensity": null, "raman_active": true, "kinetic_energy": "Fe 53%, F 47%"}, {"frequency_cm-1": 173, "symmetry": "Eg", "relative_intensity": null, "raman_active": true, "kinetic_energy": "F 68%, Fe 32%"}, {"frequency_cm-1": 174, "symmetry": "Eu (⊥ c)", "relative_intensity": 0, "raman_active": false, "kinetic_energy": "F 48%, Fe 40%"}, {"frequency_cm-1": 199, "symmetry": "Eu (⊥ c)", "relative_intensity": 3, "raman_active": false, "kinetic_energy": "F 76%, Fe 21%"}, {"frequency_cm-1": 223, "symmetry": "Eg", "relative_intensity": null, "raman_active": true, "kinetic_energy": "F 68%, Fe 32%"}, {"frequency_cm-1": 226, "symmetry": "B1g", "relative_intensity": null, "raman_active": true, "kinetic_energy": "F 100%"}, {"frequency_cm-1": 236, "symmetry": "A1g", "relative_intensity": null, "raman_active": true, "kinetic_energy": "Fe 61%, F 39%"}, {"frequency_cm-1": 243, "symmetry": "B2u", "relative_intensity": null, "raman_active": false, "kinetic_energy": "F 100%"}, {"frequency_cm-1": 275, "symmetry": "Eu (⊥ c)", "relative_intensity": 0, "raman_active": false, "kinetic_energy": "F 51%, Li 47%", "motion": "stretches Li–F"}, {"frequency_cm-1": 278, "symmetry": "A2g", "relative_intensity": null, "raman_active": false, "kinetic_energy": "F 100%"}, {"frequency_cm-1": 282, "symmetry": "Eg", "relative_intensity": null, "raman_active": true, "kinetic_energy": "F 73%, Fe 27%"}, {"frequency_cm-1": 311, "symmetry": "A2u (∥ c)", "relative_intensity": 3, "raman_active": false, "kinetic_energy": "F 58%, Fe 29%", "motion": "stretches Li–F and Fe–F"}, {"frequency_cm-1": 330, "symmetry": "Eu (⊥ c)", "relative_intensity": 0, "raman_active": false, "kinetic_energy": "F 44%, Li 40%, Fe 17%"}, {"frequency_cm-1": 337, "symmetry": "A1g", "relative_intensity": null, "raman_active": true, "kinetic_energy": "F 73%, Fe 27%"}, {"frequency_cm-1": 348, "symmetry": "B1u", "relative_intensity": null, "raman_active": false, "kinetic_energy": "F 75%", "motion": "stretches Li–F and Fe–F"}, {"frequency_cm-1": 355, "symmetry": "B2g", "relative_intensity": null, "raman_active": true, "kinetic_energy": "F 92%"}, {"frequency_cm-1": 358, "symmetry": "Eg", "relative_intensity": null, "raman_active": true, "kinetic_energy": "F 79%, Fe 21%", "motion": "stretches Fe–F"}, {"frequency_cm-1": 366, "symmetry": "B1u", "relative_intensity": null, "raman_active": false, "kinetic_energy": "Li 79%", "motion": "stretches Li–F"}, {"frequency_cm-1": 380, "symmetry": "A2u (∥ c)", "relative_intensity": 0, "raman_active": false, "kinetic_energy": "Li 82%", "motion": "stretches Li–F"}, {"frequency_cm-1": 391, "symmetry": "A1g", "relative_intensity": null, "raman_active": true, "kinetic_energy": "F 99%", "motion": "stretches Fe–F"}, {"frequency_cm-1": 395, "symmetry": "Eu (⊥ c)", "relative_intensity": 1, "raman_active": false, "kinetic_energy": "Li 90%", "motion": "stretches Li–F"}, {"frequency_cm-1": 414, "symmetry": "A2u (∥ c)", "relative_intensity": 8, "raman_active": false, "kinetic_energy": "F 90%", "motion": "stretches Fe–F"}, {"frequency_cm-1": 418, "symmetry": "B1u", "relative_intensity": null, "raman_active": false, "kinetic_energy": "F 92%", "motion": "stretches Fe–F"}, {"frequency_cm-1": 420, "symmetry": "Eu (⊥ c)", "relative_intensity": 3, "raman_active": false, "kinetic_energy": "F 76%, Fe 23%", "motion": "stretches Fe–F"}, {"frequency_cm-1": 422, "symmetry": "Eg", "relative_intensity": null, "raman_active": true, "kinetic_energy": "F 78%, Fe 22%", "motion": "stretches Fe–F"}, {"frequency_cm-1": 441, "symmetry": "Eu (⊥ c)", "relative_intensity": 6, "raman_active": false, "kinetic_energy": "F 74%, Fe 25%", "motion": "stretches Fe–F"}, {"frequency_cm-1": 478, "symmetry": "A1g", "relative_intensity": null, "raman_active": true, "kinetic_energy": "F 89%", "motion": "stretches Fe–F"}, {"frequency_cm-1": 497, "symmetry": "B2g", "relative_intensity": null, "raman_active": true, "kinetic_energy": "F 71%, Fe 29%", "motion": "stretches Fe–F"}, {"frequency_cm-1": 555, "symmetry": "B2g", "relative_intensity": null, "raman_active": true, "kinetic_energy": "F 90%", "motion": "stretches Fe–F"}]}}, "structure": {"cell": {"a": 4.67, "c": 9.103}, "sites": [["Li", "2a", 0, 0, 0], ["Fe", "4e", 0, 0, 0.3373], ["F", "4f", 0.2951, 0.2951, 0], ["F", "8j", 0.2984, 0.2984, 0.3308]], "relaxed_in": "r²SCAN+U (U = 2.5 eV on Fe)", "starting_structure": "a calculated one from the Materials Project"}, "ground_state": {"method": "r²SCAN+U", "program": "dft", "energy_above_hull_meV_per_atom": 14, "magnetic_order": "antiferromagnetic"}, "notes_on_the_results": {"notes": ["In r²SCAN+U (U = 2.5 eV on Fe), a Born charge on F is over +5 e in one direction, as in very few of our runs. So the electrons may be near an instability, and these values far off.", "The mode at 478i cm⁻¹ would give the strongest line if its frequency were real. No line or strength counts as a value, since the structure is unstable.", "The Born charges, as means over directions and each element's atoms, are 1.25 for Li, 2.68 for Fe and −1.10 for F. A line's dipole needn't follow from the mean Born charges, since their principal values run from −6.31 to 5.18 for F.", "An imaginary frequency means that in r²SCAN+U the crystal would distort along that vibration. Moving the atoms along the vibration at 478i cm⁻¹ would lower the space group to P4_2nm.", "The remaining notes are on the crystal's structure and ground state.", "The crystal lies 14 meV per atom above another structure of this formula, a measured one (COD 1000239) in space group P4_2nm."]}, "run_times": {"this_property": ["r²SCAN+U finite-difference Γ-point phonons with their ground state (18 atoms, 192 k-points, spin-polarised): 17 min on 16 vCPUs (Intel Xeon).", "r²SCAN+U single point with Berry-phase polarisation, 13 runs (18 atoms, 256 k-points, spin-polarised): 16 to 94 s each on 16 vCPUs, summing to 9.2 min.", "HSE06 single point (18 atoms, 75 k-points, spin-polarised): 2.2 min on 16 vCPUs (Intel Xeon).", "HSE06 DFPT permittivity and Born charges with their ground state (18 atoms, 75 k-points, further k-points of its own for the field's response, spin-polarised): 4.7 min on 32 vCPUs (AMD EPYC).", "Together these used 9.9 vCPU-hours."]}}